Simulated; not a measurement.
{"fragment": "CH3NC(CH2)NCH2", "formula": "C4H7N2", "face": "MnP-type RhSi(011)", "about": "Part of a network of reactions for the thermal atomic layer deposition of RhSi on itself. The slab was cut from the crystal at rev-vdW-DF2's lattice (a = 5.570, b = 3.107, c = 6.393 Å), and is 7.0 Å thick, with its lowest 50% of atoms held and Si outermost. In rev-vdW-DF2 it had the lowest surface energy of 38 endings of 9 low-index faces that aren't polar, each in its smallest cell, at chemical potentials midway between those of the film's equilibria with its two neighbouring solids. In rev-vdW-DF2's tests of this slab with Cl, CO and an adatom, a finer k-mesh than the energies' moved an energy of adsorption by up to 0.02 eV (1.2%), and more held layers by 0.05 eV (3.8%), where the percentages are of those energies' mean size. The film is taken to be this form of the crystal, though it may grow in another, or be amorphous.", "method": "Plane-wave PAW DFT. rev-vdW-DF2 made the structures and vibrations, from starts that learned potentials proposed, and r²SCAN+rVV10, optB88-vdW and RPBE are single points on those structures. optB88-vdW is close kin to rev-vdW-DF2, so their agreement shows little, and RPBE has no dispersion, so it binds large fragments too weakly. A star marks what is adsorbed. Each fragment is alone in its cell on a clean face, where a film that grows is crowded and rough. Energies are electronic, with no zero-point energy unless they say so. The slab is Rh48Si48, with its lowest 48 atoms held, in a cell of 1.58 nm² by 25 Å, with a dipole correction. Its k-mesh is 2×2 shifted for structures and 2×2 shifted for energies, which are extrapolated from a Gaussian smearing of 0.2 eV. Each energy had a search for lower electronic states. rev-vdW-DF2's also tested for a magnet, and the other methods have spin only where it found one. Free molecules and solids were relaxed in rev-vdW-DF2 too, in cells and meshes of their own, and each method has one cutoff for them and the slab. Atoms count as bonded within 1.22 times the sum of their covalent radii plus 0.1 Å, and hollows of different stacking aren't told apart. Wavenumbers are with the slab held still, so by the reduced mass the stretch of a bond to one of its atoms is too low, by up to about half where that atom is much the lighter.", "search": "The learned potential PET-MAD relaxed 112 starts, which were made by docking it at random sites. It then tried 96 changes to the lowest. Another learned potential relaxed 144 more starts. DFT relaxed 5 of the proposed structures.", "known_errors": ["Against 9 binding energies of H, O and small molecules on Ru, Rh and Ir, derived from measurements, the mean absolute error was 0.33 eV (29% of the mean size) in rev-vdW-DF2, 0.49 (43%) in r²SCAN+rVV10, 0.33 (29%) in optB88-vdW and 0.29 (25%) in RPBE. In rev-vdW-DF2, all of them were too strong. RPBE's error is mostly that of NH₃ and two alkanes, which it binds too weakly or not at all. In rev-vdW-DF2, 7 differences between them of over 0.2 eV (0.61 on average) were 25% off, and 100% had the right sign. So rev-vdW-DF2 missed our pass mark (0.2 eV and 25%, with differences under 50% off and 85% right in sign). Trends between faces are barely tested. No measured case had a halogen, a precursor or a large ligand, or was on Mo or a compound.", "A random 75 early fragments were searched again, about three times as hard and from another seed. In rev-vdW-DF2 that found a state over 0.1 eV lower (3% of a mean formation energy) in 6 of them, by at most 0.8 eV. The larger ones among them had had about 50 to 65 starts on PET-MAD, where later ones have 112."], "first_starts_that_became_something_else_on_PET-MAD": {"cyclo[C(NCH3)CH2N(CH2)]*": 3, "CH2NC(CH2)NCH* + 2 H*": 1}, "formation_energy_eV": {"reaction": "4 CH4(g) + 2 NH3(g) → CH3NC(CH2)NCH2* + 7.5 H2(g)", "rev-vdW-DF2": 4.32, "r²SCAN+rVV10": 4.86, "optB88-vdW": 4.26, "RPBE": 6.6, "range": "2.34 eV, 47% of their mean size (0.60 eV without RPBE)", "signs": "agree"}, "in_rev-vdW-DF2": {"bonded": "C to 1 Rh (×2); N to 1 Si (×2)", "bonds_to_the_slab_Å": {"C1–Rh(s)": [2.22], "N4–Si(s)": [1.88], "C6–Rh(s)": [2.38], "N9–Si(s)": [1.81]}, "own_bonds_Å": {"C1–N4": 1.44, "N4–C5": 1.38, "C5–C6": 1.41, "C5–N9": 1.4, "N9–C10": 1.47}, "bader_charge_e": -1.32, "bader_charges_e": {"C1": 0.19, "N4": -1.32, "C5": 0.76, "C6": -0.12, "N9": -1.36, "C10": 0.33}, "work_function_eV": {"clean": 4.84, "with_it": 4.56}, "d_band_centre_of_the_bonded_atoms_when_clean_eV": -2.07, "largest_move_of_a_slab_atom_Å": 0.19, "poses_and_their_eV_above_it_on_the_structures_mesh": [["C to 1 Rh (×2); N to 1 Si (×2)", 0.0], ["C to 1 Rh (×2); N to 1 Si (×2)", 0.11], ["C to 1 Rh; N to 1 Si (×2)", 0.26], ["C to 1 Rh; N to 1 Rh; C to 1 Si; N to 1 Si", 0.31], ["C to 1 Si; C to 1 Rh; N to 1 Si", 0.34]], "structure_Å": "C1 0.00 0.00 1.40; H2 -1.08 -0.10 1.56; H3 0.41 0.88 1.90; N4 0.65 -1.24 1.75; C5 2.02 -1.21 1.87; C6 2.77 -2.40 1.68; H7 2.28 -3.36 1.86; H8 3.83 -2.38 1.89; N9 2.66 0.04 1.89; C10 3.91 0.15 2.66; H11 4.20 1.21 2.68; H12 3.75 -0.20 3.68; H13 4.75 -0.41 2.21; Rh(s) 0.45 0.13 -0.77; Si(s) 0.24 -2.16 0.16; Rh(s) 2.48 -1.97 -0.65; Si(s) 2.68 0.53 0.15"}, "run_times": ["a search for a fragment's poses with the learned potential PET-MAD (109 atoms): 1,051 s on 16 vCPUs (AMD EPYC).", "relaxations with a learned potential, and not DFT (109 atoms): 23 s on one shared H100.", "rev-vdW-DF2 relaxation of a slab, 6 runs (96 to 109 atoms): 34 to 678 s each on 16 vCPUs (AMD EPYC, Intel Xeon).", "rev-vdW-DF2 single point on a slab, with a search for lower electronic states, 3 runs (96 to 109 atoms): 30 to 255 s each on 16 vCPUs (AMD EPYC).", "r²SCAN+rVV10 single point on a slab, with a search for lower electronic states, 2 runs (96 to 109 atoms): 138 to 348 s each on 16 vCPUs (AMD EPYC, Intel Xeon).", "optB88-vdW single point on a slab, with a search for lower electronic states, 2 runs (96 to 109 atoms): 26 to 42 s each on 16 vCPUs (AMD EPYC).", "RPBE single point on a slab, with a search for lower electronic states, 2 runs (96 to 109 atoms): 19 to 29 s each on 16 vCPUs (AMD EPYC).", "rev-vdW-DF2 force constants of an adsorbate by finite differences in the DFT code, 3 runs (109 atoms): 469 to 1,072 s each on 16 vCPUs (AMD EPYC, Intel Xeon)."]}